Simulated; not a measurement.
{"property": "core-level binding energies and their shifts (XPS)", "surface": "amorphous SiO₂ with 4.1 OH per nm²", "species": "Mo(NMe2)4 (tetrakis(dimethylamido)molybdenum), after a reaction on the surface. It has become C8H25MoN4 (with H from the slab, bonded to the surface's O). Within the slab 2 O–H bonds opened and 1 O–H bond formed.", "structure_from": "r²SCAN+rVV10 in our DFT code relaxed it, after a search with a learned potential. That search was for the whole adsorbate and met this product on the way, so other products may lie lower, and the barrier to it wasn't calculated. In that functional it lies at -1.98 eV from the clean slab and the free adsorbate.", "series": ["Core levels of the products of the adsorption of compounds of Mo on amorphous SiO₂ with 4.1 OH per nm², changing the ligands", "Core levels of the products of the adsorption of the compounds M(NMe2)4 on amorphous SiO₂ with 4.1 OH per nm², changing the central atom M", "Core levels of the products of the adsorption of Mo(NMe2)4 on hydroxylated amorphous oxides, changing the oxide", "Core levels of the products of the adsorption of Mo(NMe2)4 on the metals, nitrides and oxides that meet in selective deposition, changing the surface", "Core levels of the products of the adsorption of Mo(NMe2)4 on amorphous SiO₂, changing how the surface is ended"], "slab": "The slab was cut from a glass that the learned potential PET-MAD-S 1.6 quenched from the melt, and that r²SCAN+rVV10 relaxed to zero stress. Its lower part is held, and the cut bonds there are capped with H or OH. That potential chose which silanols to condense, and annealed the top, and r²SCAN+rVV10 then chose among several forms. Here its cell has 60 O, 29 Si, 36 H, Mo, 8 C and 4 N in all, on 1.45 nm², which makes 0.69 of the added species per nm². This is one patch of 1.5 nm² of one glass, whose sites differ from each other and from other patches'. It has strained small rings, and hollows about 5 Å deep. The clean face is metastable, as a rearranged form of a slab of 101 atoms lies about 1.6 eV lower in r²SCAN+rVV10.", "definition": "A binding energy is the energy that takes one electron out of that atom's core shell, with the other electrons relaxed and the nuclei held, as in the main line of an X-ray photoelectron spectrum (XPS). It counts from the clean face's vacuum level, with the substrate's own lines held where they are on the clean face, as spectra are aligned in practice. A measured spectrum counts from the sample's Fermi level, and so lies several eV lower, so it's the distances between the lines here, the substrate's included, that compare with one. A shift is this line less the other, so that a positive one is a higher binding energy. Its initial-state part is the change in the depth of the shell's Kohn–Sham level without a hole, and its final-state part is the rest, which is negative where the hole is better screened. Satellites, multiplets and vibrations are left out.", "method": "Plane-wave PAW DFT in VASP 6.6.1, in r²SCAN, HSE06 and PBEsol, all on that one structure, with a cutoff of 450 eV, real-space projectors, Gaussian smearing of 0.05 eV, the Γ point, and the Coulomb kernel cut off across the vacuum. The PAW files are O, Si_GW, H, Mo_sv, C and N_GW. Each energy is the difference of two self-consistent total energies, with and without the hole (ΔSCF). The hole is spherical and has no spin, and the rest of the core is frozen. The runs have no spin. The electron leaves the slab. Our own classical correction turns the thin slab, with a hole in every cell, into a thick solid with one hole. It treats the hole as a charge in a layered dielectric (after Komsa and Pasquarello, Phys. Rev. Lett. 110, 095505, 2013), whose permittivity is the slab's own answer to a field in r²SCAN. With a hole the bands' fillings are held, with few or no empty bands, so VASP's warnings of too few bands and of their order are expected. The energy is minimised until a step gains under 3 meV, or for at most 16 steps (twice, if those still gain over 30), in PBEsol from the ground state's orbitals, and then in each other functional from the last one's. That aims at the state which grows out of the ground state, though where the hole pulls an empty level down, electrons can drift into it. Charges are Bader's, from critic2, and count the hole's own. They're only a rough guide to a shift, since a hole makes its atom's basin swell, and the border between two atoms of one element moves easily. So a species' gain of Bader electrons overstates what the hole draws from the slab, most of all where its atom is bonded to the surface. A bond here is a distance within about 0.4 Å of the sum of two covalent radii.", "scale": "", "known_errors": "Our lab check was on OH, water and small molecules on oxides, half of them on TiO₂. r²SCAN missed 14 measured shifts between two lines of one element in one sample by 0.30 eV on average, or 11% of their mean size (HSE06 by 0.31 eV and PBEsol by 0.29 eV), and by 1.1 at most, and had the right sign in 14 of the 14 of 0.2 eV or more. It missed 4 distances between lines of unlike elements by 0.34 eV on average, or 0.16% (HSE06 by 0.26 eV and PBEsol by 0.53 eV), and by 0.5 at most. That met our own marks. It had no case like this one, with such a species on this sort of substrate, so these values' errors may be larger. A transition metal's own line in a compound is less sure: r²SCAN missed 6 measured shifts of Ti, Cr, Fe and Co between gases by 0.45 eV on average, or 18% (HSE06 by 0.30 eV). The scale of Mo is set in a metallic crystal, and carries over to other materials less well. On such scales r²SCAN's binding energies of gases were off from measurements by -0.1 to +0.1 eV for Sn, -1.2 to -0.3 eV for Ti, -1.1 to -0.3 eV for Cr, +0.3 to +0.4 eV for Fe and +0.2 to +0.9 eV for Co (at most 0.3%), and no other element was tested. A distance between such a line and another element's has that error too, and shifts between like compounds should be surer. On the molecules by which we chose the PAW files, r²SCAN's shifts differed on average from those of all-electron PySCF, whose whole core relaxes, by 0.17 eV for Mo (3%; 4 molecules; 0.04 eV in the final-state part alone), 0.04 eV for N (1%; 8 molecules; 0.02 eV in the final-state part alone), 0.05 eV for C (1%; 10 molecules; 0.03 eV in the final-state part alone), 0.03 eV for O (2%; 8 molecules; 0.05 eV in the final-state part alone) and 0.18 eV for Si (7%; 6 molecules; 0.11 eV in the final-state part alone). In tests on a few insulators and semiconductors, a line moved by 0.03 eV on average and 0.16 at most with the holes twice as far apart, at the same coverage (21 holes, in PBEsol); by 0.03 eV on average and 0.10 at most with a thicker slab (9 holes, in PBEsol); by 0.01 eV on average and 0.08 at most with a finer k-mesh (15 holes, in PBEsol); by 0.03 eV on average and 0.13 at most with a cutoff of 600 eV and exact projectors (9 holes, in r²SCAN). Between our thin slabs of one compound, the distance of the substrate's own lines from each other varies by up to about 0.4 eV (0.7 in SrTiO₃). No shift of a surface species from a free molecule was checked against measurements, and such a one also has the error of the face's vacuum level. The lines are for this coverage, and include the field of the species in the other cells. In three PBEsol tests outside metals, a quarter of the coverage moved a line by 0.14 to 0.37 eV, or 14 to 27% of the species' change to the vacuum level. A line also depends on its structure: bonds 0.02 Å shorter moved one molecule's Hf 4f by 0.22 eV.", "substrate": {"about": "Its own lines are of a hole on one atom near the clean slab's middle, which is only 5 Å under its outermost atoms, moved by their initial-state shifts to the mean of that element's atoms there.", "binding_energy_eV": {"Si 2p3/2": {"r²SCAN": 108.86, "HSE06": 108.91, "PBEsol": 108.59}, "O 1s": {"r²SCAN": 538.2, "HSE06": 538.17, "PBEsol": 538.16}}, "standard_deviation_of_those_atoms'_levels_in_r²SCAN_eV": {"Si": 0.18, "O": 0.16}, "electronic_permittivity_in_the_slab's_middle_in_r²SCAN": 2.3, "change_of_the_vacuum_level_from_the_clean_face's_in_r²SCAN_eV": -0.32}, "lines": [{"line": "Mo 3d5/2", "atom": "Mo1", "which_is": "Mo in C8H25MoN4, bonded to 4 N, and to 2 O of the surface", "atoms_like_it_with_itself": 1, "bond_lengths_ang": {"N": [1.93, 1.94, 1.96, 2.37], "surface O": [2.37, 2.38]}, "height_over_the_clean_face's_outermost_heavy_atom_ang": 1.2, "binding_energy_eV": {"r²SCAN": 233.84, "HSE06": 234.37, "PBEsol": 233.55}, "shifts": [{"from": "free Mo(NMe2)4's Mo bonded to 4 N", "eV": {"r²SCAN": 0.34, "HSE06": 0.35, "PBEsol": 0.27}, "initial-state_part_in_r²SCAN_eV": 0.99, "final-state_part_in_r²SCAN_eV": -0.65}], "in_r²SCAN": {"bader_charge_without_and_with_the_hole_e": [1.88, 1.69], "species'_gain_of_bader_electrons_with_the_hole": 0.14, "correction_for_the_hole's_images_already_included_eV": 2.54}}, {"line": "N 1s", "atom": "N2", "which_is": "N in C8H25MoN4, bonded to H, 2 C and Mo", "atoms_like_it_with_itself": 1, "bond_lengths_ang": {"H": [1.02], "C": [1.47, 1.47], "Mo": [2.37]}, "height_over_the_clean_face's_outermost_heavy_atom_ang": -0.1, "binding_energy_eV": {"r²SCAN": 404.91, "HSE06": 404.99, "PBEsol": 404.94}, "shifts": [{"from": "free Mo(NMe2)4's N bonded to 2 C and Mo", "eV": {"r²SCAN": 1.84, "HSE06": 1.85, "PBEsol": 1.68}, "initial-state_part_in_r²SCAN_eV": 1.69, "final-state_part_in_r²SCAN_eV": 0.15}], "in_r²SCAN": {"bader_charge_without_and_with_the_hole_e": [-1.17, -1.18], "species'_gain_of_bader_electrons_with_the_hole": 0.06, "correction_for_the_hole's_images_already_included_eV": 2.42}}, {"line": "C 1s", "atom": "C3", "which_is": "C in C8H25MoN4, bonded to 3 H and N", "atoms_like_it_with_itself": 8, "bond_lengths_ang": {"H": [1.09, 1.1, 1.1], "N": [1.45]}, "height_over_the_clean_face's_outermost_heavy_atom_ang": 2.2, "binding_energy_eV": {"r²SCAN": 290.32, "HSE06": 290.34, "PBEsol": 290.28}, "shifts": [{"from": "free Mo(NMe2)4's C bonded to 3 H and N", "eV": {"r²SCAN": -0.25, "HSE06": -0.3, "PBEsol": -0.26}, "initial-state_part_in_r²SCAN_eV": 0.29, "final-state_part_in_r²SCAN_eV": -0.54}], "in_r²SCAN": {"bader_charge_without_and_with_the_hole_e": [0.32, -0.76], "species'_gain_of_bader_electrons_with_the_hole": 0.07, "range_of_the_like_atoms'_initial-state_shifts_from_this_one_eV": [-0.12, 0.4], "correction_for_the_hole's_images_already_included_eV": 2.55}}, {"line": "N 1s", "atom": "N4", "which_is": "N in C8H25MoN4, bonded to 2 C and Mo", "atoms_like_it_with_itself": 3, "bond_lengths_ang": {"C": [1.45, 1.46], "Mo": [1.94]}, "height_over_the_clean_face's_outermost_heavy_atom_ang": 1.8, "binding_energy_eV": {"r²SCAN": 402.97, "HSE06": 402.97, "PBEsol": 403.14}, "shifts": [{"from": "free Mo(NMe2)4's N bonded to 2 C and Mo", "eV": {"r²SCAN": -0.1, "HSE06": -0.17, "PBEsol": -0.12}, "initial-state_part_in_r²SCAN_eV": 0.58, "final-state_part_in_r²SCAN_eV": -0.68}], "in_r²SCAN": {"bader_charge_without_and_with_the_hole_e": [-1.14, -1.15], "species'_gain_of_bader_electrons_with_the_hole": 0.1, "range_of_the_like_atoms'_initial-state_shifts_from_this_one_eV": [-0.29, 0.0], "correction_for_the_hole's_images_already_included_eV": 2.53}}, {"line": "O 1s", "atom": "O5", "which_is": "surface O bonded to H and Si, and to Mo of the species", "atoms_like_it_with_itself": 1, "bond_lengths_ang": {"H": [0.98], "Si": [1.65], "species Mo": [2.38]}, "hydrogen_bonds": ["donated to O, 1.86 Å from the H"], "height_over_the_clean_face's_outermost_heavy_atom_ang": -0.9, "binding_energy_eV": {"r²SCAN": 537.97, "HSE06": 537.98, "PBEsol": 537.9}, "shifts": [{"from": "the substrate's own line", "eV": {"r²SCAN": -0.24, "HSE06": -0.19, "PBEsol": -0.26}, "initial-state_part_in_r²SCAN_eV": -0.12, "final-state_part_in_r²SCAN_eV": -0.12}], "in_r²SCAN": {"bader_charge_without_and_with_the_hole_e": [-1.5, -0.92], "correction_for_the_hole's_images_already_included_eV": 2.37}}, {"line": "O 1s", "atom": "O6", "which_is": "surface O bonded to Si, and to Mo of the species", "atoms_like_it_with_itself": 1, "bond_lengths_ang": {"Si": [1.59], "species Mo": [2.37]}, "hydrogen_bonds": ["accepted from O, 1.50 Å from the H", "accepted from O, 2.02 Å from the H"], "height_over_the_clean_face's_outermost_heavy_atom_ang": -0.4, "binding_energy_eV": {"r²SCAN": 536.0, "HSE06": 535.98, "PBEsol": 536.09}, "shifts": [{"from": "the substrate's own line", "eV": {"r²SCAN": -2.21, "HSE06": -2.19, "PBEsol": -2.07}, "initial-state_part_in_r²SCAN_eV": -1.46, "final-state_part_in_r²SCAN_eV": -0.75}], "in_r²SCAN": {"bader_charge_without_and_with_the_hole_e": [-1.51, -0.88], "correction_for_the_hole's_images_already_included_eV": 2.39}}], "agreement_of_the_functionals": {"shifts_whose_sign_they_agree_on": 5, "shifts_whose_sign_they_disagree_on": 0, "other_shifts_within_0.1_eV_of_zero_in_one_or_more": 1, "their_mean_span": "0.10 eV, or 12% of the shifts' mean size"}, "clean_face's_top_atoms'_binding_energies_in_r²SCAN_eV": ["O bonded to H and Si, 0.0 Å deep: 537.80", "O bonded to H and Si, 0.4 Å deep: 538.92", "O bonded to 2 Si, 2.8 Å deep: 538.15"], "structure": {"about": "In Å, with z along the outward normal. The atoms with lines are numbered, and the rest of the species and the slab's nearest atoms follow.", "cell_ang": [[12.048, 0.0, 0.0], [-0.184, 12.041, 0.0], [0.0, 0.0, 25.0]], "atoms": ["Mo1 0.00 0.00 0.00", "N2 -1.47 -1.33 -1.30", "C3 2.78 0.49 1.03", "N4 -1.57 0.99 0.56", "O5 0.25 1.08 -2.10", "O6 1.35 -1.15 -1.57", "H -0.81 -1.79 -1.92", "C 0.44 -2.48 1.73", "N 0.11 -1.07 1.60", "C 0.10 -0.45 2.93", "H -0.33 -3.01 2.31", "H 1.39 -2.61 2.28", "H 0.54 -2.95 0.76", "H -0.19 0.59 2.85", "H 1.09 -0.51 3.39", "H -0.60 -0.97 3.60", "C 1.78 2.47 0.18", "N 1.57 1.07 0.48", "H 0.85 2.94 -0.12", "H 2.53 2.62 -0.61", "H 2.15 3.00 1.07", "H 3.05 0.97 1.99", "H 2.66 -0.58 1.21", "H 3.64 0.62 0.36", "C -2.66 0.47 1.38", "C -1.93 2.30 0.05", "H -3.59 0.33 0.79", "H -2.39 -0.48 1.83", "H -2.91 1.19 2.18", "H -2.87 2.28 -0.50", "H -1.16 2.67 -0.62", "H -2.05 3.02 0.87", "C -2.43 -0.58 -2.14", "C -2.18 -2.41 -0.58", "H -1.90 0.18 -2.71", "H -3.15 -0.09 -1.49", "H -2.96 -1.25 -2.82", "H -1.47 -3.03 -0.05", "H -2.76 -3.03 -1.27", "H -2.87 -1.96 0.14", "H 0.25 2.04 -2.32", "H 1.05 -2.62 -1.48", "Si 1.39 0.02 -2.65", "H 3.34 -1.36 -1.31", "O 0.78 -3.59 -1.33", "O 0.42 -8.15 -2.49", "O 2.83 0.79 -2.71", "O 1.06 -0.42 -4.20", "O -4.36 -9.02 -2.50", "O 4.25 -1.15 -1.60", "O -2.12 -7.71 -2.45", "H 1.33 -7.90 -2.67", "O 7.17 0.71 -3.68", "O -0.26 -10.51 -4.90", "O 0.29 -3.70 -3.92", "O 5.34 1.29 -1.99", "O 6.90 -1.88 -4.75", "Si 4.31 0.14 -2.57", "Si 0.62 -4.57 -2.56", "O -2.55 -11.45 -5.80", "Si -0.74 -7.11 -2.99", "Si -1.70 -10.09 -5.48", "O -2.65 -9.22 -4.51", "Si -3.30 -8.20 -3.43"]}, "run_times": ["the ground state of a slab in VASP, in PBEsol and then r²SCAN and then HSE06, with its answer to a field (138 atoms): 1,432 s on 16 vCPUs (AMD EPYC).", "a core hole of a slab in VASP, in PBEsol and then r²SCAN and then HSE06, 6 runs (138 atoms): 999 to 1,596 s each on 16 vCPUs (AMD EPYC, Intel Xeon)."]}